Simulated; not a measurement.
{"formula": "Mo2P3", "space_group": "P-6m2", "property": "electric field gradients and quadrupole couplings", "method": {"name": "r²SCAN", "program": "dft", "known_error": "In our tests on 74 crystals, 83 quadrupole couplings of various elements lay typically 10% from the measured ones, and within 25% four times in five, though small ones can be far off."}, "notes": ["The gradients are for atoms at rest. Vzz is the tensor's principal value of largest size. A coupling is the size of eQVzz/h, for the isotope's tabulated quadrupole moment Q (Stone, IAEA, INDC(NDS)-0833, 2021). A site's number counts its element's sites in the structure's order."], "caution": "Some of these results are doubtful; see the notes after them.", "structure": {"cell": {"a": 3.313, "c": 8.195}, "sites": [["Mo", "2g", 0, 0, 0.1901], ["P", "1c", "1/3", "2/3", 0], ["P", "2h", "1/3", "2/3", 0.3675]], "relaxed_in": "r²SCAN", "starting_structure": "a calculated one from the Open Quantum Materials Database"}, "values": {"sites": {"Mo": {"Vzz_1e21_V_per_m2": -5.98, "asymmetry": 0.0, "Vzz_axis": "along c", "isotope": "95Mo", "quadrupole_coupling_size_MHz": 3.18, "highest_NQR_line_MHz": 0.954}, "P1": {"Vzz_1e21_V_per_m2": 1.69, "asymmetry": 0.0}, "P2": {"Vzz_1e21_V_per_m2": 4.19, "asymmetry": 0.0}}}, "ground_state": {"method": "r²SCAN", "program": "dft", "energy_above_hull_meV_per_atom": 10, "magnetic_order": "none"}, "notes_on_the_results": {"notes": ["By Löwdin's projections, Mo's d orbitals hold 5.49 electrons, and dxy + dx²−y² − (dxz + dyz)/2 − dz² is +0.06, with z along the axis of Vzz. These counts move charge from anions to cations, so they compare only between sites with like neighbours, and to about 0.03 electron. A positive imbalance makes Vzz more positive, but uneven p orbitals, which aren't counted, often outweigh it.", "At P1 and P2, a coarser mesh of k-points may change the gradient by up to a quarter, or by 0.04 × 10²¹ V/m² where it is small.", "The remaining notes are on the crystal's structure and ground state.", "Learned potentials relaxed some other structures of this formula and put them higher, and DFT didn't calculate them, so one may still be lower."]}, "run_times": {"this_property": ["r²SCAN single point with electric field gradients, 2 runs (5 atoms): 14 s (2,888 k-points) and 24 s (6,250 k-points) on 4 vCPUs (AMD EPYC).", "r²SCAN single point (5 atoms, 1,350 k-points): 11 s on 4 vCPUs (AMD EPYC).", "Together these used 3.3 vCPU-minutes."]}}